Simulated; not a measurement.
{"formula": "Cs3Rb4KF8", "space_group": "R-3m", "property": "Bader charges", "method": {"name": "r²SCAN, with Bader's analysis of the density", "program": "our DFT code", "known_error": "In our tests on over 100 crystals, our DFT code's and VASP's mean charges of an element differed by 0.01 e in the median, and by about 0.3 e at most, in perchlorates, where our DFT code's match a calculation with all the electrons."}, "notes": ["A Bader charge is not an oxidation state: in a salt it's usually smaller, and in an alloy it also counts how the atoms share the space.", "Our own script averages the atoms' charges, and gives any maximum of the density on a bond between two like atoms of a non-metal or metalloid to those atoms.", "The remaining notes are on the crystal's structure and ground state.", "The gap of a halide in r²SCAN is typically 25 to 35% too narrow, by our tests."], "values": {"mean_charges_e": {"Cs": 0.89, "Rb": 0.88, "K": 0.89, "F": -0.89}, "mean_basin_volumes_Å3": {"Cs": 34.7, "Rb": 26.7, "K": 21.8, "F": 18.4}}, "structure": {"cell": {"a": 8.138, "c": 19.907}, "sites": [["Cs", "9d", 0.5, 0, 0.5], ["Rb", "3a", 0, 0, 0], ["Rb", "9e", 0.5, 0, 0], ["K", "3b", 0, 0, 0.5], ["F", "6c", 0, 0, 0.2561], ["F", "18h", 0.1599, 0.8401, 0.5854]], "relaxed_in": "r²SCAN", "starting_structure": "a calculated one from the Alexandria database"}, "ground_state": {"method": "r²SCAN", "program": "our DFT code", "energy_above_hull_meV_per_atom": 17, "magnetic_order": "none"}, "run_times": {"this_property": ["Our DFT code, r²SCAN single point with Bader charges (16 atoms, 5×5×5 k-mesh): 11 s on 4 vCPUs (AMD EPYC)."]}}